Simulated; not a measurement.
{"formula": "La4SbSeS2", "space_group": "P2/m", "property": "optical response and colour of a metal", "method": {"name": "r²SCAN+rVV10", "program": "dft", "known_error": "In our tests on 21 metals, its reflectance near 633 nm missed the measured one by 4 percentage points in the median, but by 19 to 28 in copper, TiN and AuAl₂, and in an earlier test by 38 in VN."}, "notes": ["The spectrum is that of independent particles, without local fields or spin–orbit coupling. The free electrons' damping isn't calculated, but taken as 0.1 eV. The transitions between bands are smeared by 0.1 eV, and their lifetimes, which would smooth peaks and dips, are left out.", "A reflectance is a flat surface's at normal incidence, and the colour is that of its mirror reflection in daylight. They and ε are means over polarisations. The film is free-standing and has that mean ε, and the sunlight is AM1.5G. The sphere is far smaller than the wavelength, and a value for a range is a mean over photon energy. The dip is the lowest clear local minimum from 390 to 750 nm, and its place is only rough.", "r²SCAN+rVV10 misplaces the f levels of La, so the transitions from or to them are unreliable.", "The lowest plasmon is taken as the first energy at which ε₁ rises through zero with an ε₂ under 2, or under 5 if that zero is sharp. The strongest peak of energy loss can lie far higher. Over 8 eV ε₁ often grazes zero, so the plasmon can be many eV wide, and another zero could have counted. Its energy hasn't been tested against measurement."], "structure": {"cell": {"a": 7.436, "b": 4.3, "c": 7.498, "beta": 109.41}, "sites": [["La", "2m", 0.2492, 0, 0.7312], ["La", "2n", 0.2635, 0.5, 0.2729], ["Sb", "1a", 0, 0, 0], ["Se", "1e", 0.5, 0.5, 0], ["S", "1f", 0, 0.5, 0.5], ["S", "1g", 0.5, 0, 0.5]], "relaxed_in": "r²SCAN+rVV10", "starting_structure": "a calculated one from the Alexandria database"}, "values": {"unscreened_plasma_energy_of_free_electrons_eV": 3.02, "least_unscreened_plasma_energy_over_polarisations_eV": 2.76, "polarisation_of_plasmon_and_onset": "in the direction in which the crystal conducts best", "lowest_plasmon_eV": 11.31, "interband_onset_eV": null, "reflectance_percent": {"450 nm": 27, "550 nm": 22, "633 nm": 15, "650 nm": 15}, "permittivity_at_633_nm": {"ε1": 2.6, "ε2": 2.9}, "dip_in_reflectance": {"wavelength_nm": 640, "reflectance_percent": 15}, "interband_ε2": {"0.5 eV": 67, "0.75 eV": 29, "1 eV": 11, "1.25 eV": 5.3, "1.5 eV": 3.3, "2 eV": 2.9, "3 eV": 5.6, "5 eV": 6.0}, "colour_CIELAB": {"L*": 54, "a*": -6, "b*": -9, "C*": 11}, "sunlight_absorbed_by_an_opaque_piece_percent": 55, "daylight_through_a_10_nm_film_percent": 64, "width_of_hyperbolic_range_eV": 0.0, "absorption_of_a_small_sphere_in_water_um2_per_um3": {"400 to 700 nm": 16, "700 to 1350 nm": 21}, "mean_interband_ε2_from_800_to_2500_nm": 19}, "ground_state": {"method": "r²SCAN+rVV10", "program": "dft", "energy_above_hull_meV_per_atom": 28, "magnetic_order": "none"}, "notes_on_the_results": {"notes": ["The free electrons' plasma energy is 3.02 eV (3.3 at 3° from a, 3.0 along b and 2.8 nearly perpendicular to the ab plane). The plasmon is given for light polarised in the direction in which the crystal conducts best. That polarisation's ε₁ first rises through zero at 1.72 eV, but with an ε₂ of 2.7 that is too damped to count as a plasmon. With such a loss a zero counts only if its width is under a fifth of its energy, and this one's width is 0.44 eV. The lowest zero that is sharp, or has little loss, is the plasmon at 11.31 eV.", "Up to 8 eV, the mean ε₂ of the transitions between bands has local peaks of 6.2 at 2.7 eV and 8.0 at 5.5 eV. For light polarised in the direction in which the crystal conducts best, the ε₂ of the transitions between bands is already over 1 at 0.3 eV, the lowest energy that is looked at, so no onset is given. A clear window, in which it stays under 1 just above the plasmon, is looked for only where the plasmon lies under 5 eV.", "Between 0.5 and 5 eV, a small sphere of it in water absorbs with its most prominent peak at 1.52 eV, where its cross-section for each volume is 48 μm² per μm³ and ε is −3.2 + 2.8i for the polarisation that absorbs most. The sphere's plasmon needs ε₁ near −3.5 and a small ε₂.", "From 6.58 eV to 6.77 eV, ε₁ is negative for one polarisation and positive for another, and that is the widest of several such stretches. But to count as hyperbolic it has to be larger in size than ε₂ in both, and no such range is 0.05 eV wide. Within that stretch it comes nearest at 6.64 eV, where ε is −0.63 + 7.8i along b and 0.42 + 6.9i at 38° from c."]}, "run_times": {"this_property": ["r²SCAN+rVV10 single point with independent-particle optics (8 atoms, 250 k-points, 154 bands, k·p interpolation between the k-points): 59 s on 16 vCPUs (AMD EPYC)."]}}